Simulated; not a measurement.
{"formula": "CsRbAl2Br8", "space_group": "R-3", "property": "spin–orbit splittings at the band edges", "method": {"name": "r²SCAN with spin–orbit coupling", "program": "dft", "known_error": "In our tests on 11 semiconductors with no atom heavier than tellurium, r²SCAN's split-off energies were typically 5% under the measured ones (in Carrier and Wei, arXiv:cond-mat/0403409), while its gaps are usually too narrow, and its spin splittings have had only one test against measurement (Sakano et al., arXiv:1205.3005)."}, "notes": ["The bands, and so the gap, were made self-consistent with spin–orbit coupling, with no atom moved.", "The crystal has an inversion, which with time reversal keeps every level twofold, so no band's spins are split.", "The remaining notes are on the crystal's structure and ground state.", "The gap of a halide in r²SCAN+rVV10 is typically 25 to 35% too narrow, by our tests."], "values": {"r²SCAN_gap_without_the_coupling_eV": 5.15, "r²SCAN_gap_with_the_coupling_eV": 5.04, "valence_top_at": "Γ", "conduction_bottom_at": "Γ", "valence_spin_splitting_meV": 0, "valence_spin_splitting_coefficient_α_eV_Å": 0, "conduction_spin_splitting_meV": 0, "conduction_spin_splitting_coefficient_α_eV_Å": 0}, "structure": {"cell": {"a": 7.122, "c": 29.514}, "sites": [["Cs", "3a", 0, 0, 0], ["Rb", "3b", 0, 0, 0.5], ["Al", "6c", 0, 0, 0.258], ["Br", "6c", 0, 0, 0.3361], ["Br", "18f", -0.0003, 0.4024, 0.4354]], "relaxed_in": "r²SCAN+rVV10", "starting_structure": "a calculated one from the Alexandria database"}, "ground_state": {"method": "r²SCAN+rVV10", "program": "dft", "energy_above_hull_meV_per_atom": 7, "magnetic_order": "none"}, "notes_on_the_results": {"notes": ["Without the coupling, neither edge is a threefold level that lies clear of the other bands, so no split-off energy is given."]}, "run_times": {"this_property": ["r²SCAN single point, 2 runs (12 atoms): 7 s (81 k-points) and 9 s (25 k-points) on 4 vCPUs.", "r²SCAN single point with band energies (12 atoms, 25 k-points, bands at 50 k-points): 10 s on 16 vCPUs (Intel Xeon).", "r²SCAN single point with band energies (12 atoms, 25 k-points, bands at 3 k-points): 7 s on 4 vCPUs (Intel Xeon).", "r²SCAN+SOC single point with band energies (12 atoms, 25 k-points, with a search for the band edges over many further k-points): 26 s on 16 vCPUs (Intel Xeon).", "Together these used 11 vCPU-minutes."]}}